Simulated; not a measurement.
{"subject": "Diffusion of one Bi adatom on W(100)", "series": ["Adatoms on W(100), in which the adatom changes", "Bi adatoms on metals' bcc (100) faces, in which the substrate's metal changes"], "substrate": "The cell has W₉₆ and one adatom, in 12.65 × 12.65 Å at 90°, and is 23.4 Å high. It was cut from the bcc crystal (a = 3.162 Å in r²SCAN+rVV10), and its lowest 32 atoms are held. The clean slab was relaxed in each semilocal method, also from one random shake, after which it distorted by up to 0.27 Å in r²SCAN+rVV10 (which lowers the cell by 1.60 eV). Each method keeps its own lowest structure, and the others' began from r²SCAN+rVV10's. No other reconstruction was tried, whatever the real face does.", "method": {"r²SCAN+rVV10": "Plane-wave PAW in the DFT code, with a cutoff of 450 eV (the middle of a smooth one), 3 × 3 k-points centred on Γ, Gaussian smearing of 0.15 eV extrapolated to zero, and a dipole correction. Sites and saddles were run without spin, unless a test of each found a lower magnetic state. Each site and saddle is converged to 0.03 eV/Å on DFT's own forces, and each saddle's DFT curvature along its path is negative or nearly zero, unless a doubt says otherwise. Forces had an SCF tolerance of 1e-6 eV an atom, which is looser than the default. Each energy had the default, and the program's search for lower electronic states. In a magnetic slab that search keeps the order of the slab's moments.", "PBEsol": "Converged in the same way at its own lattice constant (-0.2%), with a cutoff of 420 eV. Its points began at r²SCAN+rVV10's, and it had no search of its own for other sites or paths.", "RPBE": "Converged in the same way at its own lattice constant (+1.1%), with a cutoff of 420 eV. Its points began at r²SCAN+rVV10's, and it had no search of its own for other sites or paths.", "search": "The learned potential PET-MAD-S v1.6.0, corrected to this case's 11 r²SCAN+rVV10 points, proposed the structures. From 9 unlike places it found 1 site and traced 2 paths between sites, and 3 exchanges with one surface atom, of which DFT followed the lowest if it came within about 0.6 eV of the hops. Every energy here is DFT's, but which sites a saddle joins, and the stability of each point in other directions, rest on that corrected potential. An exchange that DFT didn't follow can still end far below the adatom's lowest site.", "left_out": "The energies have no zero-point or thermal part, and no spin–orbit coupling. The cell is neutral, and the surface has no defects but those named."}, "known_errors": ["Against 87 measured barriers on flat faces, mostly of metals, r²SCAN+rVV10's median error is 26% (0.08 eV), more often too high than too low, which misses our mark of 20%. Between cases that share an adatom or a substrate and differ by over 0.1 eV, it has the right order in 169 of 186 pairs, with a mean error of 47% of the mean difference. The measurements have errors too, and those of different laboratories sometimes differ severalfold. On the 67 that all three have, the median errors are 25% in r²SCAN+rVV10, 26% in PBEsol and 19% in RPBE.", "Against 26 measured adsorption energies of metal atoms, nearly all on metals, r²SCAN+rVV10's median error is 26% (0.53 eV; always guessing the measured median gives 15%), and it binds too strongly in 21. That misses our mark of 10%.", "A harder search from other starts, begun on another potential, was made for 24 random cases of this sort. It changed none of 31 barriers by over 0.03 eV, and 2 more had a value in only one of the searches. Rearranged structures are only met by chance, and it met one over 0.1 eV below the usual search's lowest in 1 of those cases. In one its lowest site was 1.6 eV (20%) higher.", "In 15 random cases on flat metals, two more layers with a finer k-mesh and more vacuum changed barriers by a mean of 0.01 eV (2% of their mean size) and at most 0.03 eV, and adsorption energies by a mean of 0.04 eV (1% or less of their mean size) and at most 0.14 eV. In 1 case the larger cell gave no barrier. In one more the two cells' lowest sites were unlike structures, 2.8 eV apart.", "In 11 random cases on flat metals, a wider cell changed barriers by a mean of 0.01 eV (3% of their mean size) and at most 0.07 eV, and adsorption energies by a mean of 0.04 eV (1% of their mean size) and at most 0.11 eV. In one more the two cells' lowest sites were unlike structures, 1.1 eV apart."], "meanings": "An adsorption energy is from the clean slab and the free atom, and is negative where the atom binds. A barrier for hopping is the highest saddle on the lowest route that was found from the adatom's lowest site to a copy of it, less that site's energy. A structure counts as rearranged, and not as a site, if an atom of the slab has left its place, or if the adatom lies over 2 Å below where it would touch the slab from above (by covalent radii).", "doubts": ["Some of these results are doubtful; see the notes after them."], "energies_eV": {"barrier for hopping, in the easiest direction": {"r²SCAN+rVV10": 0.959, "PBEsol": 0.96, "RPBE": 0.782}, "barrier for hopping, in any other direction": {"r²SCAN+rVV10": 1.225, "PBEsol": 1.231, "RPBE": 0.994}, "adsorption energy": {"r²SCAN+rVV10": -4.963, "PBEsol": -5.149, "RPBE": -4.16}}, "agreement_between_methods": ["The barrier for hopping spans 0.178 eV among these 3 methods, or 20% of their mean size.", "The adsorption energy spans 0.989 eV among these 3 methods, or 21% of their mean size.", "They agree on the sign of each energy that more than one of them gives."], "rates_per_second": {"about": "At 25, 100, 250 and 400 °C, for crossing one copy of that saddle from the site that its barrier counts from, by transition-state theory with no tunnelling or recrossing. Every method takes r²SCAN+rVV10's prefactors, which treat the adatom alone, on a held slab, as a quantum harmonic oscillator. The prefactors haven't been checked against measurements, and an error of 0.1 eV in a barrier changes a rate 49-fold at 25 °C and 5.6-fold at 400 °C.", "hopping, in the easiest direction": {"prefactor": "2.6e12, 2.6e12, 2.6e12, 2.6e12 (from vibrations of 2.4, 2.4 and 2.9 THz at the site, and 2.0 and 3.2 THz across the saddle)", "r²SCAN+rVV10": "1.6e-4, 2.9e-1, 1.5e3, 1.7e5", "PBEsol": "1.5e-4, 2.8e-1, 1.4e3, 1.7e5", "RPBE": "1.6e-1, 7.0e1, 7.5e4, 3.6e6", "fastest_over_slowest": "1.0e3, 2.5e2, 52, 22"}, "hopping, in any other direction": {"prefactor": "2.5e12, 2.5e12, 2.5e12, 2.5e12 (from vibrations of 2.4, 2.4 and 2.9 THz at the site, and 1.9 and 3.6 THz across the saddle)", "r²SCAN+rVV10": "5.0e-9, 7.2e-5, 4.0e0, 1.7e3", "PBEsol": "3.9e-9, 6.0e-5, 3.5e0, 1.5e3", "RPBE": "4.0e-5, 9.5e-2, 6.7e2, 9.1e4", "fastest_over_slowest": "1.0e4, 1.6e3, 1.9e2, 59"}}, "routes_in_r²SCAN+rVV10": {"barrier for hopping, in the easiest direction": "On the corrected potential the route has 2 moves, of 2.9 and 2.9 Å, and advances by (-3.2, -3.2) Å.", "barrier for hopping, in any other direction": "On the corrected potential the route has 2 moves, of 2.9 and 3.4 Å, and advances by (-6.3, 0.0) Å."}, "sites_and_saddles_in_r²SCAN+rVV10": {"lowest site": {"place": "a fourfold hollow", "nearest_neighbours_A": "1 W at 2.90, 2 W at 2.93, 1 W at 2.94, 1 W at 3.22", "height_over_the_clean_slab's_outermost_atom_A": 1.78, "most_displaced_atom_of_the_slab": "W, by 0.18 Å", "adatom's_Bader_charge_e": -0.45, "adatom's_Hirshfeld_moment_muB": 0.0, "cell's_moment_muB": 0.41, "change_in_the_work_function_eV": -0.06, "atoms_around_the_adatom_A": "Bi 0.00 0.00 0.00; W 1.64 -1.64 -1.75; W 1.40 1.87 -1.77; W -1.87 -1.40 -1.77; W -1.63 1.63 -1.81; W -0.10 0.10 -3.21"}, "saddle of the hop in the easiest direction": {"energy_over_the_lowest_site_eV": 0.959, "place": "a bridge", "nearest_neighbours_A": "2 W at 2.81", "height_over_the_clean_slab's_outermost_atom_A": 2.25, "most_displaced_atom_of_the_slab": "W, by 0.08 Å", "adatom's_Bader_charge_e": -0.31, "adatom's_Hirshfeld_moment_muB": 0.01, "cell's_moment_muB": 13.54, "change_in_the_work_function_eV": 0.04, "adatom's_rough_share_of_the_motion_along_the_path": 0.98, "atoms_around_the_adatom_A": "Bi 0.00 0.00 0.00; W -1.71 0.18 -2.22; W 1.71 -0.18 -2.22; W 1.38 -2.90 -2.23; W -1.38 2.91 -2.23; W -0.03 -1.55 -3.77; W 0.03 1.55 -3.77"}, "saddle of the hop in another direction": {"energy_over_the_lowest_site_eV": 1.225, "place": "a bridge", "nearest_neighbours_A": "2 W at 2.78", "height_over_the_clean_slab's_outermost_atom_A": 2.41, "most_displaced_atom_of_the_slab": "W, by 0.08 Å", "adatom's_Bader_charge_e": -0.3, "adatom's_Hirshfeld_moment_muB": 0.01, "cell's_moment_muB": 13.6, "change_in_the_work_function_eV": 0.05, "adatom's_rough_share_of_the_motion_along_the_path": 0.98, "atoms_around_the_adatom_A": "Bi 0.00 0.00 0.00; W 0.20 1.46 -2.36; W -0.20 -1.46 -2.36; W 2.93 1.78 -2.39; W -2.93 -1.78 -2.39; W 1.59 -0.02 -3.90; W -1.59 0.02 -3.90"}}, "clean_surface": {"work_function_eV": {"r²SCAN+rVV10": 4.43, "PBEsol": 4.42, "RPBE": 4.17}, "top_layer's_d_band_centre_from_the_Fermi_level_eV": {"r²SCAN+rVV10": {"W": 0.11}}, "largest_Hirshfeld_moment_of_an_atom_muB": {"r²SCAN+rVV10": 0.47, "PBEsol": 0.0, "RPBE": 0.0}}, "free_atom": {"moment_muB": {"r²SCAN+rVV10": 3.0, "PBEsol": 3.0, "RPBE": 3.0}}, "notes_on_the_results": {"doubts": ["For the clean slab, the program warned in r²SCAN+rVV10 that a lower electronic state was seen but not reached.", "The clean slab is magnetic in r²SCAN+rVV10 (up to 0.47 μB on an atom), but not in PBEsol and RPBE. That magnetism may be an error of the functional, which its values then carry."]}, "run_times": ["r²SCAN+rVV10 relaxation of a bulk metal in the DFT code (1 atoms): 9 s on 8 vCPUs (AMD EPYC).", "r²SCAN+rVV10 relaxation of a clean slab (96 atoms): 1,709 s on 16 vCPUs (AMD EPYC).", "search for sites and paths on the learned potential PET-MAD-S v1.6.0 (97 atoms): 262 s on 8 vCPUs (Intel Xeon).", "r²SCAN+rVV10 single points that steer the search in the DFT code, 2 runs (97 atoms): 14 to 19 s each on one H100.", "search for sites and paths on the learned potential PET-MAD-S v1.6.0, corrected to the DFT points so far, 2 runs (97 atoms): 140 to 386 s each on 8 vCPUs (AMD EPYC, Intel Xeon).", "r²SCAN+rVV10 points that settle a minimum, and its search for lower states, in the DFT code (97 atoms): 142 s on one H100.", "r²SCAN+rVV10 points that settle a saddle, and its search for lower states, in the DFT code, 2 runs (97 atoms): 275 to 293 s each on one H100.", "r²SCAN+rVV10 single point of a clean slab, with the search for lower states, in the DFT code (96 atoms): 4,902 s on 16 vCPUs (AMD EPYC).", "r²SCAN+rVV10 states of a free atom in the DFT code (1 atoms): 44 s on 8 vCPUs (AMD EPYC).", "r²SCAN+rVV10 single points for the adatom's vibrations in the DFT code, 3 runs (97 atoms): 48 to 77 s each on one H100.", "PBEsol relaxation of a bulk metal in the DFT code (1 atoms): 8 s on 8 vCPUs (AMD EPYC).", "PBEsol relaxation of a clean slab, 2 runs (96 atoms): 51 to 537 s each on 16 vCPUs (AMD EPYC).", "PBEsol single point of a clean slab, with the search for lower states, in the DFT code (96 atoms): 509 s on 16 vCPUs (AMD EPYC).", "PBEsol states of a free atom in the DFT code (1 atoms): 13 s on 8 vCPUs (AMD EPYC).", "PBEsol points that settle a minimum, and its search for lower states, in the DFT code (97 atoms): 37 s on one H100.", "PBEsol points that settle a saddle, and its search for lower states, in the DFT code, 2 runs (97 atoms): 43 to 46 s each on one H100.", "RPBE relaxation of a bulk metal in the DFT code (1 atoms): 7 s on 8 vCPUs (AMD EPYC).", "RPBE relaxation of a clean slab, 2 runs (96 atoms): 40 to 506 s each on 16 vCPUs (AMD EPYC).", "RPBE single point of a clean slab, with the search for lower states, in the DFT code (96 atoms): 444 s on 16 vCPUs (AMD EPYC).", "RPBE states of a free atom in the DFT code (1 atoms): 14 s on 8 vCPUs (AMD EPYC).", "RPBE points that settle a minimum, and its search for lower states, in the DFT code (97 atoms): 47 s on one H100.", "RPBE points that settle a saddle, and its search for lower states, in the DFT code, 2 runs (97 atoms): 44 s each on one H100."]}